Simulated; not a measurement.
{"formula": "Cd2GeBr6", "space_group": "P-31m", "property": "electric field gradients and quadrupole couplings", "method": {"name": "r²SCAN+rVV10", "program": "dft", "known_error": "In our tests on 74 crystals, 83 quadrupole couplings of various elements lay typically 10% from the measured ones, and within 25% four times in five, though small ones can be far off."}, "notes": ["The gradients are for atoms at rest. Vzz is the tensor's principal value of largest size. A coupling is the size of eQVzz/h, for the isotope's tabulated quadrupole moment Q (Stone, IAEA, INDC(NDS)-0833, 2021).", "The remaining notes are on the crystal's structure and ground state.", "The gap of a halide in r²SCAN+rVV10 is typically 25 to 35% too narrow, by our tests."], "values": {"sites": {"Cd": {"Vzz_1e21_V_per_m2": 0.6, "asymmetry": 0.0}, "Ge": {"Vzz_1e21_V_per_m2": 0.76, "asymmetry": 0.0, "isotope": "73Ge", "quadrupole_coupling_size_MHz": 3.61, "highest_NQR_line_MHz": 0.602}, "Br": {"Vzz_1e21_V_per_m2": -3.51, "asymmetry": 0.02, "Vzz_axis": "at 52° to its shortest bond (to Cd)", "isotope": "79Br", "quadrupole_coupling_size_MHz": 26.2, "highest_NQR_line_MHz": 13.1}}}, "structure": {"cell": {"a": 6.908, "c": 6.3}, "sites": [["Cd", "2c", "1/3", "2/3", 0], ["Ge", "1a", 0, 0, 0], ["Br", "6k", 0.3368, 0, 0.251]], "relaxed_in": "r²SCAN+rVV10", "starting_structure": "a calculated one from the Alexandria database"}, "ground_state": {"method": "r²SCAN+rVV10", "program": "dft", "energy_above_hull_meV_per_atom": 10, "magnetic_order": "none"}, "notes_on_the_results": {"notes": ["Among the atoms of Br, Vzz lies along 3 different directions.", "By Löwdin's projections, Br's p orbital along the axis of Vzz holds 1.86 electrons, and the two across it 1.81 each on average. These counts move charge from anions to cations, so they compare only between sites with like neighbours, and to about 0.03 electron. In our tests an imbalance of under 0.2 electron followed the gradient poorly."]}, "run_times": {"this_property": ["r²SCAN+rVV10 single point with electric field gradients (9 atoms, 150 k-points): 11 s on 4 vCPUs (AMD EPYC).", "r²SCAN+rVV10 single point (9 atoms, 150 k-points): 29 s on 4 vCPUs (Intel Xeon).", "Together these used 2.7 vCPU-minutes."]}}